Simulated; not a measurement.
{"formula": "La2CoNi", "space_group": "R3m", "property": "magnetic ground state among collinear orders", "method": {"name": "r²SCAN+rVV10", "program": "dft", "known_error": "On metals of V to Ni other than oxides and halides in our tests, it told rightly whether a magnet has a net moment or is an antiferromagnet in 82 of 96, made strong magnets' net moments 14% too large on average, and gave moments to 13 of 22 that have no magnetic order. Its competing phases and elements may have used any of our builds. Put on one zero, their energies agreed within 0.13 meV per atom in nine of ten, but about one magnetic run in fifty ended in another state."}, "notes": ["The moments are spins alone, and a site's is that within a sphere whose radius is about 0.4 of its atom's shortest bond.", "A label such as La1 counts that element's sites, in the structure's order.", "r²SCAN puts the magnetic metals Cr, Fe and Co too low in energy beside many of their compounds, so one that has been made can seem unstable, most of all where that element is among its competing phases.", "Plain r²SCAN's moments in the antiferromagnetic metals that we tested were about right where the measured ones are large, but 1 to 2 μB too high where those are about 2 μB or less. Plain r²SCAN also gives moments, small or large, to many metals that have no magnetic order."], "caution": "Some of these results are doubtful; see the notes after them.", "structure": {"cell": {"a": 4.049, "c": 21.58}, "sites": [["La", "3a", 0, 0, 0], ["La", "3a", 0, 0, 0.1725], ["Co", "3a", 0, 0, 0.4197], ["Ni", "3a", 0, 0, 0.7524]], "relaxed_in": "r²SCAN+rVV10", "starting_structure": "a calculated one from the Alexandria database"}, "values": {"magnetic_order": "antiferromagnetic", "kind_of_order_is_decided_in_this_method": true, "net_moment_μB_per_formula_unit": 0.0, "site_moments_μB": {"La1": [0.15, -0.15], "La2": [0.2, -0.2], "Co": [1.15, -1.15], "Ni": [0.31, -0.31]}, "list_of_orders": [{"order": "the ground state's order (spins opposed in none of the Co–Co pairs at 4.04 Å, none at 7.00 Å and all at 7.57 Å)", "energy_meV_per_magnetic_atom": -8.5}, {"order": "parallel spins", "energy_meV_per_magnetic_atom": 0}, {"order": "spins opposed in 2/3 of the Co–Co pairs at 4.04 Å, 1/3 at 7.00 Å and 1/3 at 7.57 Å", "energy_meV_per_magnetic_atom": 10.9}, {"order": "spins opposed in 2/3 of the Co–Co pairs at 4.04 Å, 2/3 at 7.00 Å and 1/3 at 7.57 Å", "energy_meV_per_magnetic_atom": 13.9}]}, "ground_state": {"method": "r²SCAN+rVV10", "program": "dft", "energy_above_hull_meV_per_atom": 88}, "notes_on_the_results": {"notes": ["By their coarse meshes of k-points, the list's energies can be several meV off.", "Spins are parallel out to 7.01 Å, and opposed in all of the Co–Co pairs at 7.56 Å and in none at 8.10 Å. The spins form alternating (001) layers, 7.2 Å apart.", "This is the lowest state found from six collinear starts. The list's distances and energies, per Co, are from rougher runs with fewer k-points, on the structure relaxed from parallel spins. With the two compared states relaxed and with the full k-points, this state lies 7.7 meV per Co below parallel spins. The list leaves out further states, from +17.7 up."]}}